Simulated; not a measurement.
{"formula": "CaICl", "space_group": "Pnma", "property": "orbital make-up of the electronic states", "method": {"name": "r²SCAN+rVV10, with Löwdin's projections of the states", "program": "our DFT code", "known_error": "In our tests on 61 crystals, our DFT code and VASP agreed within 0.05 eV on a centre and 1 point on a share nine times in ten, but another choice of orbitals often changes a share by 10 to 60% of itself, and typically moves a centre by 0.1 eV, or by 0.3 for an early metal's d and 0.7 for a metal's p."}, "notes": ["Our DFT code projects the states on free atoms' orbitals, made orthogonal by Löwdin's method, and our own script averages over energy, so counts and shares are approximate.", "A shell's centre is the mean energy of the middle 80% of its filled states, over all its element's atoms, and its marks are the means around their 10% and 90% points. Its count includes its share of the bonds, so a formally empty shell has one too.", "Energies are from the valence-band top, and states are counted down to −17 eV. A shell may have gaps between its marks, so its centre is a mean and needn't be a level. Weight in a distant band can pull a mark far out, and the centre too.", "The shares of the highest filled and the lowest empty state are means over any states that are degenerate with them. Those within 0.3 eV can differ, since a flatter band nearby can outweigh that state.", "The rest of the states lies in shells that aren't named, such as most elements' outer s, or in no orbital, as between the atoms. Most metals' empty p shells aren't projected on, so their neighbours' counts and shares take in part of that weight.", "The empty d shell of Ca is projected on for the shares, and not for the counts.", "The d shell of Ca is wide enough to take in part of the neighbours' states, so its weight in the filled states can be too high.", "These states are calculated without spin–orbit coupling, which would split I 5p.", "The remaining notes are on the crystal's structure and ground state.", "The gap of a halide in r²SCAN+rVV10 is typically 25 to 35% too narrow, by our tests.", "With spin–orbit coupling a gap in r²SCAN+rVV10 is usually too narrow, so it needn't be nearer the real one than the gap without."], "structure": {"cell": {"a": 7.325, "b": 4.313, "c": 12.986}, "sites": [["Ca", "4c", 0.2375, 0.25, 0.0027], ["I", "4c", 0.0849, 0.25, 0.3583], ["Cl", "4c", 0.4133, 0.25, 0.6014]], "relaxed_in": "r²SCAN+rVV10", "starting_structure": "a calculated one from the Alexandria database"}, "values": {"filled_shells": {"I 5p": {"electrons_per_atom": 5.7, "centre_eV": -0.86, "lower_mark_eV": -1.9, "upper_mark_eV": -0.3}, "Cl 3p": {"electrons_per_atom": 5.8, "centre_eV": -2.48, "lower_mark_eV": -3.0, "upper_mark_eV": -1.5}}, "shares_within_0.3_eV_of_the_valence_band_top_percent": {"I 5p": 89, "Cl 3p": 5, "Ca 3d": 5, "the rest": 1}, "shares_within_0.3_eV_of_the_conduction_band_bottom_percent": {"Ca 3d": 83, "Cl 3p": 3, "I 5p": 2, "the rest": 12}, "shares_of_the_highest_filled_state_percent": {"I 5p": 90, "Cl 3p": 5, "Ca 3d": 4, "the rest": 1}, "shares_of_the_lowest_empty_state_percent": {"Ca 3d": 83, "Cl 3p": 3, "I 5p": 2, "the rest": 11}}, "ground_state": {"method": "r²SCAN+rVV10", "program": "our DFT code", "energy_above_hull_meV_per_atom": 21, "magnetic_order": "none"}, "run_times": {"this_property": ["Our DFT code, r²SCAN+rVV10 single point with density of states, 2 runs (12 atoms, 72 k-points, 520-point k-mesh for the density of states): 40 to 67 s each on 16 vCPUs (Intel Xeon).", "Of these, the runs added for the analysis of the shells (methods run: r²SCAN+rVV10) used 18 vCPU-minutes.", "Of these, the runs added for the analysis of the band edges (methods run: r²SCAN+rVV10) used 11 vCPU-minutes.", "A calculation may also rest on runs that weren't added for it."]}}